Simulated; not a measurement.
{"formula": "MnSeO3", "space_group": "Pnma", "property": "band gap", "method": {"name": "HSE06, without phonons or spin–orbit coupling", "program": "dft", "known_error": "We have no test on such salts of divalent manganese, and in our tests on ten ionic halides without moments, to which it gave 4 to 6 eV, HSE06 was 1.1 to 2.6 eV narrower than the measured band gap."}, "notes": ["Excitations within a partly filled d shell can absorb light far below this gap.", "Coordinates of k are in the reciprocal axes of the conventional cell.", "The remaining notes are on the crystal's structure and ground state.", "A real form can lie above another if it is made at high pressure or temperature. DFT can also misrank two forms, as r²SCAN puts rutile above anatase, and hcp Co above bcc.", "r²SCAN+U can choose the wrong magnetic order, or give one to a crystal that really has none."], "values": {"band_gap_eV": 4.71, "gap_type": "indirect", "valence_top_at": "zone-boundary point k = (0.5, 0.5, 0)", "conduction_bottom_at": "zone-boundary point k = (0, 0.5, 0.5)", "least_direct_gap_eV": 4.77, "least_direct_gap_at": "zone-boundary point k = (0, 0.5, 0.5)", "sizes_of_the_largest_moments_within_atomic_spheres_μB": {"Mn": 4.28}}, "measured": ["Measured: ordered moment 4.64 μB (perovskite, for Mn, 2.6 K, neutron powder diffraction).", "Measured: ordered moment 4.64 μB (for Mn, 2.6 K, neutron powder diffraction)."], "structure": {"cell": {"a": 6.115, "b": 7.88, "c": 5.153}, "sites": [["Mn", "4a", 0, 0, 0], ["Se", "4c", 0.0258, 0.25, 0.4823], ["O", "4c", 0.077, 0.25, 0.8097], ["O", "8d", 0.1804, 0.0828, 0.3673]], "relaxed_in": "r²SCAN+U (U = 1.7 eV on Mn)", "starting_structure": "a calculated one from the Materials Project"}, "ground_state": {"method": "r²SCAN+U", "program": "dft", "energy_above_hull_meV_per_atom": 10, "band_gap_eV": 3.73, "magnetic_order": "antiferromagnetic"}, "notes_on_the_results": {"notes": ["The remaining notes are on the crystal's structure and ground state.", "The crystal lies 10 meV per atom above another structure of this formula, a measured one (COD 7008301) in space group P2_1/c."]}, "run_times": {"this_property": ["HSE06 single point with band energies (20 atoms, 24 k-points, bands at 5 k-points, spin-polarised): 63 s on 16 vCPUs (Intel Xeon)."]}}